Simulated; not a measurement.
{"formula": "Sc8SiAs3Te4", "space_group": "R-3m", "property": "optical response and colour of a metal", "method": {"name": "r²SCAN", "program": "dft", "known_error": "In our tests on 21 metals, its reflectance near 633 nm missed the measured one by 4 percentage points in the median, but by 19 to 28 in copper, TiN and AuAl₂, and in an earlier test by 38 in VN."}, "notes": ["The spectrum is that of independent particles, without local fields or spin–orbit coupling. The free electrons' damping isn't calculated, but taken as 0.1 eV. The transitions between bands are smeared by 0.1 eV, and their lifetimes, which would smooth peaks and dips, are left out.", "A reflectance is a flat surface's at normal incidence, and the colour is that of its mirror reflection in daylight. They and ε are means over polarisations. The film is free-standing and has that mean ε, and the sunlight is AM1.5G. The sphere is far smaller than the wavelength, and a value for a range is a mean over photon energy. The dip is the lowest clear local minimum from 390 to 750 nm, and its place is only rough.", "The lowest plasmon is taken as the first energy at which ε₁ rises through zero with an ε₂ under 2, or under 5 if that zero is sharp. The strongest peak of energy loss can lie far higher. Over 8 eV ε₁ often grazes zero, so the plasmon can be many eV wide, and another zero could have counted. Its energy hasn't been tested against measurement."], "structure": {"cell": {"a": 7.972, "c": 20.023}, "sites": [["Sc", "6c", 0, 0, 0.2618], ["Sc", "18h", 0.1643, 0.8357, 0.0716], ["Si", "3a", 0, 0, 0], ["As", "9e", 0.5, 0, 0], ["Te", "3b", 0, 0, 0.5], ["Te", "9d", 0.5, 0, 0.5]], "relaxed_in": "r²SCAN", "starting_structure": "a calculated one from the Alexandria database"}, "values": {"unscreened_plasma_energy_of_free_electrons_eV": 3.52, "least_unscreened_plasma_energy_over_polarisations_eV": 2.61, "polarisation_of_plasmon_and_onset": "across c", "lowest_plasmon_eV": 16.83, "interband_onset_eV": null, "reflectance_percent": {"450 nm": 35, "550 nm": 35, "633 nm": 38, "650 nm": 38}, "permittivity_at_633_nm": {"ε1": 6.5, "ε2": 11}, "dip_in_reflectance": {"wavelength_nm": 480, "reflectance_percent": 34}, "interband_ε2": {"0.5 eV": 0.68, "0.75 eV": 0.95, "1 eV": 2.5, "1.25 eV": 7.5, "1.5 eV": 10, "2 eV": 10, "3 eV": 9.4, "5 eV": 8.7}, "colour_CIELAB": {"L*": 66, "a*": 2, "b*": 1, "C*": 2}, "sunlight_absorbed_by_an_opaque_piece_percent": 61, "daylight_through_a_10_nm_film_percent": 41, "width_of_hyperbolic_range_eV": 0.19, "absorption_of_a_small_sphere_in_water_um2_per_um3": {"400 to 700 nm": 13, "700 to 1350 nm": 6.9}, "mean_interband_ε2_from_800_to_2500_nm": 4.4}, "ground_state": {"method": "r²SCAN", "program": "dft", "energy_above_hull_meV_per_atom": 26, "magnetic_order": "none"}, "notes_on_the_results": {"notes": ["The free electrons' plasma energy is 3.52 eV (3.9 across c and 2.6 along c). The plasmon is given for light polarised across c, where the crystal conducts best. That polarisation's ε₁ first rises through zero at 1.00 eV, but with an ε₂ of 4.5 that is too damped to count as a plasmon. With such a loss a zero counts only if its width is under a fifth of its energy, and this one's width is 0.27 eV, which depends on the assumed damping. The lowest zero that is sharp, or has little loss, is the plasmon at 16.83 eV. By axis, the lowest plasmons are: none under 8 eV (a zero at 1.00 eV is too damped) across c and 0.64 eV along c.", "Up to 8 eV, the mean ε₂ of the transitions between bands has local peaks of 11 at 1.8 eV, 12 at 4.4 eV and 7.3 at 6.7 eV. For light polarised across c, the ε₂ of the transitions between bands is already over 1 at 0.3 eV, the lowest energy that is looked at, so no onset is given. A clear window, in which it stays under 1 just above the plasmon, is looked for only where the plasmon lies under 5 eV.", "At 633 nm, depending on the polarisation, it reflects 37% across c and 40% along c, a contrast of 4 points by the unrounded values.", "Between 0.5 and 5 eV, a small sphere of it in water absorbs with its most prominent peak at 0.90 eV, where its cross-section for each volume is 15 μm² per μm³ and ε is −3.6 + 4.3i for the polarisation that absorbs most. By 5 eV that cross-section has risen further, to 55. The sphere's plasmon needs ε₁ near −3.5 and a small ε₂.", "From 0.69 eV to 0.88 eV the crystal is hyperbolic: ε₁ is negative for one polarisation and positive for another, and in both larger in size than ε₂. The loss matters least at 0.75 eV, where ε is −13 + 4.7i across c and 5.5 + 2.0i along c. Its lower end is set by the positive ε₁, and just beyond it ε is 2.3 + 2.4i along c. Its upper end is set by the negative ε₁, and just beyond it ε is −4.1 + 4.2i across c."]}, "run_times": {"this_property": ["r²SCAN single point with independent-particle optics (16 atoms, 6×6×6 k-mesh, 245 bands, k·p interpolation between the k-points): 3.4 min on 4 vCPUs (AMD EPYC)."]}}